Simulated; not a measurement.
{"formula": "RbK2PuF6", "space_group": "P2_1/c", "property": "magnetic ground state among collinear orders", "method": {"name": "r²SCAN+U (U = 1 eV on Pu)", "program": "dft", "known_error": "Our tests don't give its error for the magnetic order of a compound of Np or Pu, and it can choose the wrong order, or give one to a crystal that really has none."}, "notes": ["The moments are spins alone, and a site's is that within a sphere whose radius is about 0.4 of its atom's shortest bond.", "The values with spin–orbit coupling rest on a further run, with no atom moved and the spins started along c. All the others leave it out. A small change in an actinide's spin doesn't show that the coupling matters little.", "The moments on plutonium are the spins alone, without the orbital moment, which opposes the spin and is usually as large or larger. The real moments on plutonium, and their order, may be quite different, or they may vanish. With five 5f electrons plutonium's real moment is about 1 μB at most, and with six it is zero, so a larger spin here doesn't mean a larger real moment.", "With spin–orbit coupling a gap in r²SCAN+U is usually too narrow, so it needn't be nearer the real one than the gap without."], "caution": "Some of these results are doubtful; see the notes after them.", "structure": {"cell": {"a": 6.558, "b": 6.811, "c": 11.082, "beta": 123.96}, "sites": [["Rb", "2a", 0, 0, 0], ["K", "4e", 0.2131, 0.044, 0.7252], ["Pu", "2d", 0.5, 0, 0.5], ["F", "4e", 0.1688, 0.1576, 0.4693], ["F", "4e", 0.2238, 0.7392, 0.3944], ["F", "4e", 0.4179, 0.1043, 0.2813]], "relaxed_in": "r²SCAN+U (U = 1 eV on Pu)", "starting_structure": "a calculated one from the Alexandria database"}, "values": {"magnetic_order": "ferromagnetic", "kind_of_order_is_decided_in_this_method": false, "net_moment_μB_per_formula_unit": 5.0, "magnetisation_T": 0.28, "site_moments_μB": {"Pu": 4.37}, "with_spin_orbit": {"sizes_of_spin_moments_μB": {"Pu": 4.22}, "net_spin_moment_μB_per_formula_unit": 4.86}, "without_it_on_the_same_k_points": {"sizes_of_spin_moments_μB": {"Pu": 4.37}, "net_spin_moment_μB_per_formula_unit": 5.0}, "list_of_orders": [{"order": "spins opposed in half of the Pu–Pu pairs at 6.50 Å, all at 6.56 Å and all at 6.81 Å", "energy_meV_per_magnetic_atom": -0.1}, {"order": "spins opposed in none of the Pu–Pu pairs at 6.50 Å, all at 6.56 Å and none at 6.81 Å", "energy_meV_per_magnetic_atom": -0.1}, {"order": "spins opposed in half of the Pu–Pu pairs at 6.50 Å, none at 6.56 Å and none at 6.81 Å", "energy_meV_per_magnetic_atom": 0.0}, {"order": "spins opposed in all of the Pu–Pu pairs at 6.50 Å, all at 6.56 Å and none at 6.81 Å", "energy_meV_per_magnetic_atom": 0.0}, {"order": "parallel spins", "energy_meV_per_magnetic_atom": 0}]}, "ground_state": {"method": "r²SCAN+U", "program": "dft", "energy_above_hull_meV_per_atom": 44}, "notes_on_the_results": {"notes": ["By their coarse meshes of k-points, the list's energies can be several meV off.", "The lowest orders that were compared lie within 1 meV per magnetic atom of each other, so in this method the crystal would order only below about 10 K, if at all, unless other pairs of spins couple more strongly.", "The magnetic order is undecided, since the lowest states are too close to rank with confidence. One of them has opposed spins and no net moment, and the values are for another.", "This is the lowest state found from eight collinear starts. The list's distances and energies, per Pu, are from rougher runs with fewer k-points, on the structure relaxed from parallel spins. The differences below zero are too small for those runs to tell, and the lowest had no final run. The list leaves out further states, from 0.0 up.", "The electrons with a U may settle in several states, and this is the lowest that a search found in this cell."]}}